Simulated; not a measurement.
{"formula": "Hf5Ru6Sn", "space_group": "Immm", "property": "relaxed structure and formation energy", "method": {"name": "r²SCAN", "program": "dft", "known_error": "On alloys and other crystals with few anions or none in our tests, it missed measured formation enthalpies by 0.05 eV per atom and volumes by 1.5% on average. Its competing phases and elements may have used any of our builds. Put on one zero, their energies agreed within 0.13 meV per atom in nine of ten, but about one magnetic run in fifty ended in another state."}, "notes": ["A learned potential took the relaxation's first steps, and DFT finished it. No distortion of lower symmetry was looked for, except any that an order of spins or orbitals brings, so the crystal may be unstable against one.", "The values with spin–orbit coupling rest on a further run, with no atom moved. All the others leave it out.", "The hull is built from a list of measured and predicted phases of these elements, in the same method. Most of those were relaxed by a learned potential and then loosely by DFT, which in a few left the potential's cell as it was.", "In our tests the cohesive energies of 22 transition metals missed by 0.4 eV per atom on average, and a compound carries its elements' errors in proportion.", "The states at the Fermi level are averaged over about 0.1 eV.", "A label such as Hf1 counts that element's sites, in the structure's order.", "The formation energy is relative to hcp Hf, hcp Ru and grey Sn.", "Our list of phases has no other structure of this formula, so none was compared.", "r²SCAN puts grey tin, the reference for Sn, about 0.1 eV per atom too far below white tin, the metal (against the real difference in Mehl et al., arXiv:2010.07168). So a metal's formation energy can be about 0.1 eV too high for each Sn atom, as our fit to measured intermetallics also finds, with a wide scatter. That changes its energy above the hull only where elemental Sn is a competing phase."], "structure": {"cell": {"a": 4.555, "b": 6.453, "c": 13.689}, "sites": [["Hf", "2a", 0, 0, 0], ["Hf", "4i", 0, 0, 0.3371], ["Hf", "4j", 0.5, 0, 0.168], ["Ru", "4h", 0, 0.2555, 0.5], ["Ru", "8l", 0, 0.2476, 0.1682], ["Sn", "2d", 0.5, 0, 0.5]], "relaxed_in": "r²SCAN", "before_relaxation": {"source": "a guess, made by putting other elements into another crystal's structure, and relaxing or resizing it with learned potentials", "space_group": "Immm", "cell": {"a": 4.56, "b": 6.453, "c": 13.666}, "sites": [["Hf", "2a", 0, 0, 0], ["Hf", "4i", 0, 0, 0.337], ["Hf", "4j", 0.5, 0, 0.1672], ["Ru", "4h", 0, 0.2528, 0.5], ["Ru", "8l", 0, 0.2488, 0.1674], ["Sn", "2d", 0.5, 0, 0.5]]}}, "values": {"formation_energy_eV_per_atom": -0.8, "energy_above_hull_meV_per_atom": 4, "cohesive_energy_eV_per_atom": 6.87, "band_gap_eV": 0.0, "states_at_fermi_level_per_eV_per_atom": 0.08, "unenhanced_sommerfeld_coefficient_mJ_per_K2_per_mol_of_atoms": 0.18, "density_g_per_cm3": 13.35, "volume_Å3_per_atom": 16.77, "magnetic_order": "none", "formation_energy_with_spin_orbit_eV_per_atom": -0.808, "band_gap_with_spin_orbit_eV": 0.0, "states_at_fermi_level_with_spin_orbit_per_eV_per_atom": 0.07, "dimensions_of_bonding": 3, "is_polar": false, "nearest_neighbours_Å": {"Hf–Ru": 2.77, "Ru–Sn": 2.81}, "neighbours": {"Hf1": "8 Ru (4 at 2.77 and 4 at 2.80 Å), 2 Sn at 3.23 Å and 4 Hf at 3.24 Å", "Hf2": "8 Ru (2 at 2.77, 4 at 2.80 and 2 at 2.81 Å), 2 Sn at 3.19 Å and 4 Hf (2 at 3.23 and 2 at 3.25 Å)", "Hf3": "8 Ru (2 at 2.77, 4 at 2.78 and 2 at 2.79 Å) and 6 Hf (2 at 3.23, 2 at 3.24 and 2 at 3.25 Å)", "Ru1": "6 Hf (4 at 2.77 and 2 at 2.79 Å), 2 Sn at 2.81 Å and 6 Ru (1 at 3.16, 4 at 3.24 and 1 at 3.30 Å)", "Ru2": "7 Hf at 2.77 to 2.81 Å, 1 Sn at 2.82 Å and 6 Ru at 3.19 to 3.26 Å", "Sn": "8 Ru (4 at 2.81 and 4 at 2.82 Å) and 6 Hf (4 at 3.19 and 2 at 3.23 Å)"}, "lowest_mixture_of_other_formulas": [{"formula": "HfRu", "space_group": "Pm-3m", "share_of_atoms": 0.667, "formation_energy_eV_per_atom": -0.864, "structure_is_from": "the Materials Project"}, {"formula": "Ru2HfSn", "space_group": "Fm-3m", "share_of_atoms": 0.333, "formation_energy_eV_per_atom": -0.683, "structure_is_from": "the Materials Project"}], "energy_above_that_mixture_meV_per_atom": 4}, "notes_on_the_results": {"notes": ["The relaxed crystal is itself among the listed phases, one built by analogy with a form of Hf₅Ru₆Al.", "No lower state came from starting with parallel spins.", "It has no gap, as the valence and conduction bands overlap, by at least 0.32 eV.", "With spin–orbit coupling it has no gap, as the valence and conduction bands overlap by at least 0.23 eV. Without it there is none, as they overlap by at least 0.32 eV. The two overlaps come from different k-points, so a change in them needn't all be the coupling's."]}, "run_times": {"relaxation_and_ground_state": ["The learned potential PET-MAD, first guess at the structure, which DFT may not use (12 atoms): 8 s on 4 vCPUs (Intel Xeon).", "r²SCAN single point, 4 runs (12 atoms): from 20 s (160 k-points, light settings) to 38 s (160 k-points, spin-polarised, light settings) on 4 vCPUs (Intel Xeon), summing to 1.9 min.", "r²SCAN single point (12 atoms, 480 k-points): 21 s on 16 vCPUs (Intel Xeon).", "r²SCAN relaxation (12 atoms, 192 k-points, 5 steps): 21 s on 16 vCPUs (Intel Xeon).", "r²SCAN single point with band energies, 2 runs (12 atoms, 240 k-points): 33 s (bands at 193 k-points) and 60 s (bands at 601 k-points) on 16 vCPUs (Intel Xeon).", "r²SCAN single point with band energies, 2 runs (12 atoms, 240 k-points): 42 s (bands at 35 k-points) and 50 s (bands at 42 k-points) on 4 vCPUs (Intel Xeon).", "r²SCAN single point with density of states (12 atoms, 135 k-points, 1,080-point k-mesh for the density of states): 18 s on 16 vCPUs (Intel Xeon).", "r²SCAN+SOC single point with density of states (12 atoms, 135 k-points, 1,080-point k-mesh for the density of states): 57 s on 16 vCPUs (Intel Xeon).", "r²SCAN+SOC single point with band energies (12 atoms, 135 k-points, bands at 10 k-points): 24 s on 16 vCPUs (Intel Xeon).", "Together these used 77 vCPU-minutes."]}}